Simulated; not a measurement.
{"formula": "W2MoTe2S4", "space_group": "P3m1", "property": "relaxed structure and formation energy", "method": {"name": "r²SCAN+rVV10", "program": "our DFT code", "known_error": "On layered crystals in our tests, it missed measured formation enthalpies by 0.08 eV per atom and volumes by 1.9% on average. Its competing phases and elements may have used any of our builds. Put on one zero, their energies agreed within 0.13 meV per atom in nine of ten, but about one magnetic run in fifty ended in another state."}, "notes": ["The values with spin–orbit coupling rest on a further run, with no atom moved. All the others leave it out. In our tests on six compounds, our DFT code and VASP differed by 0.01 eV per atom on average in the coupling's effect on the formation energy. The states at the Fermi level that it has with the coupling are averaged over about 0.1 eV.", "The hull is built from a list of measured and predicted phases of these elements, in the same method. Most of those were relaxed by a learned potential and then loosely by DFT, which in a few left the potential's cell as it was.", "In our tests the cohesive energies of 22 transition metals missed by 0.4 eV per atom on average, and a compound carries its elements' errors in proportion.", "A label such as W1 counts that element's sites, in the structure's order.", "The formation energy is relative to bcc W, bcc Mo, trigonal Te and orthorhombic S₈."], "caution": "Some of these results are doubtful; see the notes after them.", "structure": {"cell": {"a": 3.275, "c": 20.295}, "sites": [["W", "1a", 0, 0, 0], ["W", "1b", "1/3", "2/3", 0.3038], ["Mo", "1a", 0, 0, 0.637], ["Te", "1b", "1/3", "2/3", 0.5432], ["Te", "1b", "1/3", "2/3", 0.7307], ["S", "1a", 0, 0, 0.2285], ["S", "1a", 0, 0, 0.3791], ["S", "1b", "1/3", "2/3", 0.0753], ["S", "1b", "1/3", "2/3", 0.9247]], "relaxed_in": "r²SCAN+rVV10", "before_relaxation": {"source": "a calculated one from the Alexandria database", "space_group": "P3m1", "cell": {"a": 3.297, "c": 22.512}, "sites": [["W", "1a", 0, 0, 0], ["W", "1b", "1/3", "2/3", 0.3115], ["Mo", "1a", 0, 0, 0.6405], ["Te", "1b", "1/3", "2/3", 0.5553], ["Te", "1b", "1/3", "2/3", 0.7257], ["S", "1a", 0, 0, 0.2433], ["S", "1a", 0, 0, 0.3797], ["S", "1b", "1/3", "2/3", 0.0682], ["S", "1b", "1/3", "2/3", 0.9318]]}}, "values": {"formation_energy_eV_per_atom": -0.625, "energy_above_hull_meV_per_atom": 88, "cohesive_energy_eV_per_atom": 5.08, "band_gap_eV": 0.06, "gap_is_direct": false, "least_direct_gap_eV": 0.48, "density_g_per_cm3": 7.46, "volume_Å3_per_atom": 20.95, "magnetic_order": "none", "formation_energy_with_spin_orbit_eV_per_atom": -0.605, "band_gap_with_spin_orbit_eV": 0.0, "states_at_fermi_level_with_spin_orbit_per_eV_per_atom": 0.04, "dimensions_of_bonding": 2, "is_polar": true, "nearest_neighbours_Å": {"W–S": 2.43, "Mo–Te": 2.68}, "neighbours": {"W1 and W2": "6 S at 2.43 Å and 6 W at 3.28 Å [WS₆ trigonal prism]", "Mo": "6 Te at 2.68 Å and 6 Mo at 3.28 Å [MoTe₆ trigonal prism]", "Te1 and Te2": "3 Mo at 2.68 Å", "S1, S2, S3 and S4": "3 W at 2.43 Å"}, "lowest_mixture_of_other_formulas": [{"formula": "WS2", "space_group": "P6_3/mmc", "share_of_atoms": 0.667, "formation_energy_eV_per_atom": -0.916, "structure_is_from": "the Materials Project"}, {"formula": "MoTe2", "space_group": "P6_3/mmc", "share_of_atoms": 0.333, "formation_energy_eV_per_atom": -0.306, "structure_is_from": "the Materials Project"}], "energy_above_that_mixture_meV_per_atom": 88}, "notes_on_the_results": {"notes": ["DFT reaches this structure both by itself and after a learned potential has taken the relaxation's first steps. No distortion of lower symmetry was looked for, except any that an order of spins or orbitals brings, so the crystal may be unstable against one.", "With a gap as narrow as this crystal's, r²SCAN+rVV10 can put the wrong valley lowest, as it does in Ge.", "Through its 6 S, each W shares edges with 6 W. Through its 6 Te, Mo shares edges with 6 Mo.", "The strongest bonds, judged by their lengths, form layers, and the shortest contact between those is S–S at 3.64 Å.", "Another structure of this formula, one from the Materials Project in space group P-6m2, lies 1 meV per atom below the crystal, which counts as a tie, and has nearly the same volume.", "No lower state came from starting with parallel spins.", "The band gap is indirect, from L to K. The least direct gap lies at H.", "With spin–orbit coupling it has no gap, as the valence and conduction bands overlap by at least 0.04 eV.", "In r²SCAN+rVV10, a gap as narrow as this crystal's is often half the real one, or less."]}, "run_times": {"relaxation_and_ground_state": ["The learned potential PET-MAD, first guess at the structure, which DFT may not use (9 atoms): 12 s on 4 vCPUs (Intel Xeon).", "Our DFT code, r²SCAN+rVV10 single point, 8 runs (9 atoms): from 10 s (225 k-points, light settings) to 17 s (225 k-points, spin-polarised, light settings) on 4 vCPUs (AMD EPYC), summing to 1.7 min.", "Our DFT code, r²SCAN+rVV10 relaxation, 3 runs (9 atoms): from 11 s (450 k-points, 4 steps) to 15 s (242 k-points, 5 steps) on 16 vCPUs (AMD EPYC), summing to 38 s.", "Our DFT code, r²SCAN+rVV10 relaxation, 2 runs (9 atoms): 17 s (49 k-points, 6 steps) and 17 s (98 k-points, 5 steps) on 4 vCPUs (AMD EPYC).", "Our DFT code, r²SCAN+rVV10 single point with band energies (9 atoms, 288 k-points, bands at 174 k-points): 16 s on 16 vCPUs (AMD EPYC).", "Our DFT code, r²SCAN+rVV10 single point with band energies (9 atoms, 288 k-points, bands at 31 k-points): 20 s on 4 vCPUs (AMD EPYC).", "Our DFT code, r²SCAN+rVV10+SOC single point with band energies (9 atoms, 200 k-points, bands at 12 k-points): 13 s on 16 vCPUs (AMD EPYC).", "Our DFT code, r²SCAN+rVV10+SOC single point with density of states (9 atoms, 144 k-points, 1,152-point k-mesh for the density of states): 73 s on 16 vCPUs (AMD EPYC).", "Together these used 49 vCPU-minutes."]}}